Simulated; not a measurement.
{"formula": "Ni3TeO6", "space_group": "R3", "property": "sound speeds, the Debye temperature, and rough estimates of the thermal conductivity", "method": {"name": "Christoffel's equation for sound, starting from the crystal as relaxed in optB86b-vdW", "program": "VASP 6.6.1", "run_in": "optB86b-vdW", "by_quantity": ["Debye temperature, longitudinal speed of sound, transverse speed of sound: optB86b-vdW, from the elastic constants"], "in_general": "The elastic constants, from strained cells in the ground state's own method, give the speeds and the Debye temperature. Cahill's model gives the conductivity of a glass, and Slack's formula a rough one for the crystal, with no scattering calculated and the anharmonicity guessed from Poisson's ratio. In our test on 51 measured crystals, with r²SCAN's elastic constants, Slack's was typically off by a factor of 2.6, either way. The ground state's own program gives the stresses. Our own scripts fit the elastic constants to them, and apply the published formulas."}, "structure": {"cell": {"a": 5.113, "c": 13.814}, "sites": [["Ni", "3a", 0, 0, 0], ["Ni", "3a", 0, 0, 0.202], ["Ni", "3a", 0, 0, 0.4958], ["Te", "3a", 0, 0, 0.6955], ["O", "9b", 0.0282, 0.6727, 0.763], ["O", "9b", 0.0302, 0.367, 0.2658]], "relaxed_in": "optB86b-vdW", "starting_structure": "a measured one from the Crystallography Open Database"}, "values": {"longitudinal_sound_speed_of_a_polycrystal_in_km/s": 6.59, "shear_sound_speed_of_a_polycrystal_in_km/s": 3.4, "Debye_mean_of_the_sound_speeds_in_km/s": 3.8, "highest_sound_speed_in_any_direction_in_km/s": 6.74, "lowest_sound_speed_in_any_direction_in_km/s": 3.27, "acoustic_impedance_of_a_polycrystal_in_MRayl": 41.9, "Debye_temperature_from_the_elastic_constants_in_K": 518, "least_lattice_thermal_conductivity_at_300_K_by_Cahill's_model_in_W/(m_K)": 1.27, "lattice_thermal_conductivity_at_300_K_by_Slack's_formula_in_W/(m_K)": 7.4}, "notes_on_the_results": {"notes": ["Sound, from the elastic constants by VASP's optB86b-vdW: in a polycrystal 6.59 km/s lengthwise and 3.40 in shear, from a bulk modulus of 178 GPa, a shear modulus of 73.5 GPa and a density of 6.37 g/cm³. Its acoustic impedance is 41.9 MRayl.", "The three waves' speeds in km/s are 6.72, 3.47 and 3.41 along a; 6.20, 3.47 and 3.47 along c. Over all directions they range from 3.27 to 6.74.", "Debye temperature: 518 K, from a mean speed of 3.80 km/s, which is over the single crystal's directions and weights the slowest waves most.", "Cahill's model gives 1.27 W/(m K) at 300 K for the conductivity that its lattice would have as a glass, which is roughly the least that it could have.", "Slack's formula gives 7.4 W/(m K) at 300 K, for 10 atoms in the primitive cell and a Grüneisen parameter of 1.90, which is only guessed from Poisson's ratio, 0.32. No scattering of phonons was calculated."]}, "run_times": {"this_calculation": ["The learned potential PET-OMat, finite-difference Hessian to precondition DFT's relaxation, 5 runs (10 atoms): 9 to 11 s each on 4 vCPUs (AMD EPYC), summing to 50 s.", "VASP, optB86b-vdW relaxation in a fixed cell for the elastic constants, 5 runs (10 atoms, 11×11×11 k-mesh, spin-polarised): from 11 min (2 steps) to 2.7 h (4 steps) on 16 vCPUs, summing to 8.1 h.", "Together these used 130 vCPU-hours."]}}